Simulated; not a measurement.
{"formula": "ZnS", "space_group": "P6_3mc", "property": "Seebeck coefficient against doping and temperature", "of": {"carriers": "electrons"}, "method": {"name": "Boltzmann equation at a constant relaxation time, on HSE06's bands with spin–orbit coupling, as our own script fitted them to its levels and r²SCAN's", "program": "The DFT code and BoltzTraP2 26.3.1", "known_error": "In our only tests with gaps over 1 eV in r²SCAN, on three oxides and TiCoSb, whose gaps reach 2.2 eV, it fell short of all 14 measured coefficients, typically by a third. Our checks add no k-points between the lines that a note describes, so a value can occasionally be off by several times what they show, above all where many bands cross near an edge, as in a supercell."}, "notes": ["Each mass is that of one parabolic band with as many electrons and the same conductivity or Seebeck coefficient.", "The values without an axis are for grains of all orientations side by side.", "While one sign of carrier conducts, the coefficient depends on how the relaxation time changes with energy, and not on its length. The second set of values has scattering in proportion to the density of states, which in doped crystals missed measurements by more, nearly always falling short, and sometimes had the wrong sign.", "The highest power factor is sought among the dopings of 10¹⁷ to 10²¹ per cm³ that give the coefficient the carriers' own sign, and leave the Fermi level within 0.5 eV of the gap.", "Doping only moves the Fermi level in the static crystal's bands, which is crude at 10²¹ per cm³. Phonon drag and polarons are left out, and whether the crystal can be so doped or so heated isn't calculated.", "The remaining notes are on the crystal's structure and ground state.", "The gap in r²SCAN is typically 20 to 30% too narrow, by our tests."], "structure": {"cell": {"a": 3.811, "c": 49.799}, "sites": [["Zn", "2a", 0, 0, 0], ["Zn", "2a", 0, 0, 0.1252], ["Zn", "2a", 0, 0, 0.3126], ["Zn", "2b", "1/3", "2/3", 0.0626], ["Zn", "2b", "1/3", "2/3", 0.2501], ["Zn", "2b", "1/3", "2/3", 0.4375], ["Zn", "2b", "1/3", "2/3", 0.6876], ["Zn", "2b", "1/3", "2/3", 0.875], ["S", "2a", 0, 0, 0.0469], ["S", "2a", 0, 0, 0.172], ["S", "2a", 0, 0, 0.3594], ["S", "2b", "1/3", "2/3", 0.1095], ["S", "2b", "1/3", "2/3", 0.297], ["S", "2b", "1/3", "2/3", 0.4844], ["S", "2b", "1/3", "2/3", 0.7345], ["S", "2b", "1/3", "2/3", 0.9219]], "relaxed_in": "r²SCAN", "starting_structure": "a measured one from the Crystallography Open Database"}, "values": {"net_doping_per_cm3": [1e+18, 1e+19, 1e+20, 1e+21], "seebeck_coefficient_microvolt_per_K": {"300 K": [-289, -117, -30, null], "600 K": [-378, -190, -59, null], "900 K": [-431, -238, -86, null]}, "seebeck_coefficient_with_scattering_by_density_of_states_microvolt_per_K": {"300 K": [-244, -82, -13, null], "600 K": [-328, -144, -28, null], "900 K": [-378, -188, -44, null]}, "seebeck_coefficient_by_axis_microvolt_per_K": {"a": {"300 K": [-290, -118, -31, null], "600 K": [-380, -192, -61, null], "900 K": [-434, -242, -88, null]}, "c": {"300 K": [null, null, null, null], "600 K": [null, null, null, null], "900 K": [null, null, null, null]}}, "conductivity_over_relaxation_time_1e18_per_ohm_m_s": {"300 K": [0.13, 1.3, 10, null], "600 K": [0.13, 1.2, 10, null], "900 K": [0.12, 1.2, 9.9, null]}, "conductivity_over_relaxation_time_by_axis_1e18_per_ohm_m_s": {"a": {"300 K": [0.13, 1.3, 11, null], "600 K": [0.13, 1.2, 11, null], "900 K": [0.12, 1.2, 10, null]}, "c": {"300 K": [null, null, null, null], "600 K": [null, null, null, null], "900 K": [null, null, null, null]}}, "fermi_level_above_the_conduction_band_bottom_eV": {"300 K": [-0.02, 0.07, 0.34, null], "600 K": [-0.1, 0.04, 0.34, null], "900 K": [-0.2, 0.0, 0.32, null]}, "conductivity_mass_in_electron_masses": {"300 K": [0.21, 0.22, 0.28, null], "600 K": [0.22, 0.23, 0.28, null], "900 K": [0.24, 0.24, 0.29, null]}, "seebeck_mass_in_electron_masses": {"300 K": [0.2, 0.2, 0.22, null], "600 K": [0.2, 0.2, 0.22, null], "900 K": [0.2, 0.21, 0.22, null]}, "highest_power_factor_over_relaxation_time_1e10_W_per_m_K2_s": {"300 K": 1.8, "600 K": 4.7, "900 K": 8.2}, "doping_at_that_power_factor_per_cm3": {"300 K": 8e+18, "600 K": 2e+19, "900 K": 4e+19}, "seebeck_coefficient_at_that_power_factor_microvolt_per_K": {"300 K": -134, "600 K": -143, "900 K": -142}, "gap_of_these_bands_eV": 3.36}, "ground_state": {"method": "r²SCAN", "program": "dft", "energy_above_hull_meV_per_atom": 0, "magnetic_order": "none"}, "notes_on_the_results": {"notes": ["The bands are r²SCAN's, corrected by a fit to HSE06's own levels at 34 k-points. Near the edges the fit misses a point that is left out of it by about 2 meV, on average.", "The bands have a gap of 3.36 eV, against a gap of 2.69 eV in r²SCAN with spin–orbit coupling.", "The sums count the calculated bands' states within 1.2 eV of the band edges, with BoltzTraP2's limit on the Fermi function's argument (fd._FD_XMAX) set to 60. For the second set, our script finds the mean squared velocity at each energy in bins of 0.005 meV, on up to eight randomly shifted k-meshes.", "BoltzTraP2 interpolated the bands from 159 k-points that symmetry leaves distinct, and misses further points near the edges by about 3 meV. The crystal's lattice planes lie up to 49.8 Å apart, so each k-point near a band edge was put on a line of 16 across the zone, at right angles to those planes. As a check, the sums were repeated with lines of half as many, and with a Fourier series that is smoother from one line to the next, each time with other random shifts. That changes the given tables of Seebeck coefficients and conductivities by 5% or less, with a coefficient's size taken as at least 86 μV/K and at most 500. Any that it changes by over 5%, or doesn't give, is null, as is an axis's coefficient wherever its conductivity is. So is any mass or power factor that rests on one, or itself changes by over 10%, or whose best doping isn't settled.", "A Seebeck coefficient is also null where the Fermi level would lie over 0.5 eV beyond the gap, which wasn't calculated."]}, "run_times": {"this_property": ["r²SCAN+SOC single point with band energies, 6 runs (32 atoms, 36 k-points): from 32 s (bands at 3 k-points) to 2.0 min (bands at 31 k-points) on 16 vCPUs (AMD EPYC), summing to 5.9 min.", "Gaussian-process model of a hybrid's correction to the bands, 3 runs: 1 to 2 s each on 4 vCPUs (AMD EPYC), summing to 5 s.", "HSE06+SOC single point with band energies, 5 runs (32 atoms, 25 k-points, light settings): from 23 min to 40 min (both of those: bands at 6 k-points) on 8 vCPUs (AMD EPYC), summing to 2.7 h.", "r²SCAN+SOC single point with band energies, 3 runs (32 atoms, 36 k-points): from 2.0 min (bands at 41 k-points) to 6.2 min (bands at 42 k-points) on 16 vCPUs (Intel Xeon), summing to 10 min.", "BoltzTraP2, band interpolation and Boltzmann transport, 3 runs (32 atoms, 94 bands): from 3.2 min (91 irreducible k-points) to 12 min (159 irreducible k-points) on 4 vCPUs (AMD EPYC), summing to 23 min.", "Together these used 27 vCPU-hours."]}}